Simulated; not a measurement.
{"fragment": "CCH2CH2CCCH2CHC", "formula": "C8H7", "face": "Ir(111)", "about": "Part of a network of reactions for the thermal atomic layer deposition of Ir on itself. The slab was cut from the crystal at rev-vdW-DF2's lattice (a = 3.859 Å), and is 11.1 Å thick, with its lowest 67% of atoms held. In rev-vdW-DF2's tests of this slab with Cl, CO and an adatom, a finer k-mesh than the energies' moved an energy of adsorption by up to 0.02 eV (1.0%), a wider cell (where the site was the same) by 0.05 eV (2.3%), and more held layers by 0.06 eV (2.9%), where the percentages are of those energies' mean size.", "method": "Plane-wave PAW DFT. rev-vdW-DF2 made the structures and vibrations, from starts that learned potentials proposed, and r²SCAN+rVV10, optB88-vdW and RPBE are single points on those structures. optB88-vdW is close kin to rev-vdW-DF2, so their agreement shows little, and RPBE has no dispersion, so it binds large fragments too weakly. A star marks what is adsorbed. Each fragment is alone in its cell on a clean face, where a film that grows is crowded and rough. Energies are electronic, with no zero-point energy unless they say so. The slab is Ir96, with its lowest 64 atoms held, in a cell of 1.03 nm² by 27.5 Å, with a dipole correction. Its k-mesh is 2×2 shifted for structures and 3×3 shifted for energies, which are extrapolated from a Gaussian smearing of 0.2 eV. Each energy had a search for lower electronic states. rev-vdW-DF2's also tested for a magnet, and the other methods have spin only where it found one. Free molecules and solids were relaxed in rev-vdW-DF2 too, in cells and meshes of their own, and each method has one cutoff for them and the slab. Atoms count as bonded within 1.22 times the sum of their covalent radii plus 0.1 Å, and hollows of different stacking aren't told apart. Wavenumbers are with the slab held still, so by the reduced mass the stretch of a bond to one of its atoms is too low, by up to about half where that atom is much the lighter.", "search": "The learned potential PET-MAD relaxed 112 starts, which were made by docking it at random sites. It then tried 96 changes to the lowest. Another learned potential relaxed 144 more starts. DFT relaxed 5 of the proposed structures.", "known_errors": ["Against 9 binding energies of H, O and small molecules on Ru, Rh and Ir, derived from measurements, the mean absolute error was 0.33 eV (29% of the mean size) in rev-vdW-DF2, 0.49 (43%) in r²SCAN+rVV10, 0.33 (29%) in optB88-vdW and 0.29 (25%) in RPBE. In rev-vdW-DF2, all of them were too strong. RPBE's error is mostly that of NH₃ and two alkanes, which it binds too weakly or not at all. In rev-vdW-DF2, 7 differences between them of over 0.2 eV (0.61 on average) were 25% off, and 100% had the right sign. So rev-vdW-DF2 missed our pass mark (0.2 eV and 25%, with differences under 50% off and 85% right in sign). Trends between faces are barely tested. No measured case had a halogen, a precursor or a large ligand, or was on Mo or a compound.", "A random 75 early fragments were searched again, about three times as hard and from another seed. In rev-vdW-DF2 that found a state over 0.1 eV lower (3% of a mean formation energy) in 6 of them, by at most 0.8 eV. The larger ones among them had had about 50 to 65 starts on PET-MAD, where later ones have 112."], "first_starts_that_became_something_else_on_PET-MAD": {"CCHCH2CCCH2CHC* + H*": 3, "CHCCH2CCCH2CHC* + H*": 2, "CHCHCH2CCCH2CHC*": 2, "cyclo[CCCH2CH2CCCH2CH]*": 1}, "formation_energy_eV": {"reaction": "8 CH4(g) → CCH2CH2CCCH2CHC* + 12.5 H2(g)", "rev-vdW-DF2": 6.17, "r²SCAN+rVV10": 6.78, "optB88-vdW": 6.43, "RPBE": 9.05, "range": "2.88 eV, 41% of their mean size (0.61 eV without RPBE)", "signs": "agree"}, "in_rev-vdW-DF2": {"bonded": "C to 3 Ir (×2); C to 1 Ir; C to 2 Ir (×2)", "bonds_to_the_slab_Å": {"C1–Ir(s)": [1.95, 2.03, 2.13], "C2–Ir(s)": [2.24], "C7–Ir(s)": [2.03, 2.25], "C8–Ir(s)": [2.02, 2.3], "C15–Ir(s)": [2.01, 2.03, 2.05]}, "own_bonds_Å": {"C1–C2": 1.42, "C2–C4": 1.51, "C4–C7": 1.51, "C7–C8": 1.4, "C8–C9": 1.51, "C9–C12": 1.55, "C12–C15": 1.51}, "bader_charge_e": -0.77, "bader_charges_e": {"C1": -0.39, "C2": -0.05, "C4": 0.07, "C7": -0.18, "C8": -0.18, "C9": 0.05, "C12": 0.06, "C15": -0.37}, "work_function_eV": {"clean": 5.75, "with_it": 4.4}, "d_band_centre_of_the_bonded_atoms_when_clean_eV": -2.13, "largest_move_of_a_slab_atom_Å": 0.32, "wavenumbers_cm-1": "132 190 197 234 293 307 324 398 412 428 454 494 496 562 613 658 706 793 839 894 908 943 959 981 1056 1073 1115 1132 1160 1165 1232 1236 1266 1352 1403 1404 1408 1420 2886 2926 2932 2972 2973 2982 3042", "poses_and_their_eV_above_it_on_the_structures_mesh": [["C to 3 Ir (×2); C to 1 Ir; C to 2 Ir (×2)", 0.0], ["C to 3 Ir (×2); C to 1 Ir; C to 2 Ir (×2)", 0.03], ["C to 3 Ir (×2); C to 1 Ir; C to 2 Ir (×2)", 0.05], ["C to 3 Ir (×2); C to 1 Ir; C to 2 Ir (×2)", 0.13], ["C to 3 Ir (×2); C to 1 Ir; C to 2 Ir (×2)", 0.32]], "structure_Å": "C1 0.00 0.00 1.37; C2 0.85 0.71 2.26; H3 1.62 0.18 2.83; C4 0.23 1.96 2.84; H5 -0.33 1.70 3.77; H6 0.99 2.71 3.10; C7 -0.70 2.51 1.79; C8 -2.10 2.58 1.82; C9 -3.10 2.60 2.95; H10 -3.78 1.73 2.86; H11 -2.62 2.56 3.94; C12 -3.93 3.90 2.78; H13 -3.35 4.76 3.16; H14 -4.88 3.86 3.35; C15 -4.19 4.11 1.31; Ir(s) -0.05 -1.46 0.09; Ir(s) -1.44 0.97 0.32; Ir(s) 1.43 0.96 0.11; Ir(s) -0.01 3.37 0.08; Ir(s) -2.76 3.33 0.07; Ir(s) -4.15 5.72 0.08; Ir(s) -5.55 3.31 0.07"}, "run_times": ["a search for a fragment's poses with the learned potential PET-MAD (111 atoms): 877 s on 16 vCPUs (AMD EPYC).", "relaxations with a learned potential, and not DFT (111 atoms): 9 s on one shared H100.", "rev-vdW-DF2 relaxation of a slab, 6 runs (96 to 111 atoms): 58 to 187 s each on 16 vCPUs (AMD EPYC).", "rev-vdW-DF2 single point on a slab, with a search for lower electronic states, 3 runs (96 to 111 atoms): 30 to 763 s each on 16 vCPUs (AMD EPYC).", "r²SCAN+rVV10 single point on a slab, with a search for lower electronic states, 2 runs (96 to 111 atoms): 206 to 329 s each on 16 vCPUs (AMD EPYC).", "optB88-vdW single point on a slab, with a search for lower electronic states, 2 runs (96 to 111 atoms): 52 to 103 s each on 16 vCPUs (AMD EPYC).", "RPBE single point on a slab, with a search for lower electronic states, 2 runs (96 to 111 atoms): 39 to 78 s each on 16 vCPUs (AMD EPYC).", "rev-vdW-DF2 force constants of an adsorbate by finite differences in the DFT code, 3 runs (111 atoms): 911 to 1,033 s each on 16 vCPUs (AMD EPYC)."]}